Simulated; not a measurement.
{"formula": "SrMgCo2Ge2", "space_group": "P-3m1", "property": "orbital make-up of the electronic states", "method": {"name": "r²SCAN, with Löwdin's projections of the states", "program": "our DFT code", "known_error": "In our tests on 61 crystals, our DFT code and VASP agreed within 0.05 eV on a centre and 1 point on a share nine times in ten, but another choice of orbitals often changes a share by 10 to 60% of itself, and typically moves a centre by 0.1 eV, or by 0.3 for an early metal's d and 0.7 for a metal's p."}, "notes": ["Our DFT code projects the states on free atoms' orbitals, made orthogonal by Löwdin's method, and our own script averages over energy, so counts and shares are approximate.", "A shell's centre is the mean energy of the middle 80% of its filled states, over all its element's atoms, and its marks are the means around their 10% and 90% points. Its count includes its share of the bonds, so a formally empty shell has one too.", "Energies are from the Fermi level, and states are counted down to −12 eV, or −17 for Ge 4s and Ge 4p. A shell may have gaps between its marks, so its centre is a mean and needn't be a level. Weight in a distant band can pull a mark far out, and the centre too.", "Densities of states are of both spins, and are converged to about 5%, except beside narrow peaks and in dips. Those at the Fermi level are averaged over about 0.1 eV, so beside a steep edge they take in its tail.", "The rest of the states lies in shells that aren't named, such as most elements' outer s, or in no orbital, as between the atoms. Most metals' empty p shells aren't projected on, so their neighbours' counts and shares take in part of that weight.", "The empty d shell of Sr is projected on for the shares, and not for the counts.", "The d shell of Sr is wide enough to take in part of the neighbours' states, so its weight at the Fermi level can be too high.", "The remaining notes are on the crystal's structure and ground state.", "r²SCAN puts the magnetic metals Cr, Fe and Co too low in energy beside many of their compounds, so one that has been made can seem unstable, most of all where that element is among its competing phases.", "r²SCAN can give a metal moments that are too large, or that the real one lacks, and can choose the wrong order."], "caution": "The crystal's structure or ground state is in some doubt; see the notes after the results.", "structure": {"cell": {"a": 4.181, "c": 7.297}, "sites": [["Sr", "1a", 0, 0, 0], ["Mg", "1b", 0, 0, 0.5], ["Co", "2d", "1/3", "2/3", 0.3688], ["Ge", "2d", "1/3", "2/3", 0.7019]], "relaxed_in": "r²SCAN", "starting_structure": "a calculated one from the Alexandria database"}, "values": {"filled_shells": {"Co 3d": {"electrons_per_atom": 8.0, "centre_eV": -2.09, "lower_mark_eV": -3.7, "upper_mark_eV": -0.7}, "Ge 4s": {"electrons_per_atom": 1.6, "centre_eV": -8.91, "lower_mark_eV": -10.3, "upper_mark_eV": -4.7}, "Ge 4p": {"electrons_per_atom": 3.6, "centre_eV": -3.01, "lower_mark_eV": -5.0, "upper_mark_eV": -0.9}}, "states_at_the_fermi_level_per_eV_per_atom": 0.5, "mean_states_per_eV_per_atom_in_ranges_from_the_fermi_level": {"−1.5 to 0 eV": 0.81, "−0.3 to 0 eV": 0.45, "0 to 0.3 eV": 0.54, "0 to 1.5 eV": 0.56}, "shares_at_the_fermi_level_percent": {"Co 3d": 58, "Ge 4p": 22, "Sr 4d": 11, "Ge 4s": 2, "the rest": 8}, "states_at_the_fermi_level_per_eV_per_atom_of_its_element": {"Sr 4d": 0.31, "Co 3d": 0.87, "Ge 4s": 0.025, "Ge 4p": 0.32}}, "ground_state": {"method": "r²SCAN", "program": "our DFT code", "energy_above_hull_meV_per_atom": 67, "magnetic_order": "antiferromagnetic"}, "notes_on_the_results": {"notes": ["Within 1.5 eV of the Fermi level the density of states, per eV and atom and averaged over about 0.1 eV, is highest (1.16) at −1.00 eV. Within 1.5 eV of the Fermi level it is lowest (0.40) at the upper end of that range.", "The remaining notes are on the crystal's structure and ground state.", "In its magnetic order, a distortion strains the crystal by up to 0.4% and shifts atoms by up to 0.02 Å, which is averaged out in the structure that is given."]}, "run_times": {"this_property": ["Our DFT code, r²SCAN single point with density of states, 2 runs (12 atoms, 486 k-points, 2,560-point k-mesh for the density of states, spin-polarised): 1.8 to 2.2 min each on 16 vCPUs (AMD EPYC).", "Of these, the runs added for the analysis of the shells (methods run: r²SCAN) used 28 vCPU-minutes.", "Of these, the runs added for the analysis of the Fermi level (methods run: r²SCAN) used 35 vCPU-minutes.", "A calculation may also rest on runs that weren't added for it."]}}